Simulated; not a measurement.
{"formula": "La2Ti2O7", "space_group": "Fd-3m", "property": "Seebeck coefficient against doping and temperature", "of": {"carriers": "electrons"}, "method": {"name": "Boltzmann equation at a constant relaxation time, on r²SCAN's bands with spin–orbit coupling", "program": "The DFT code and BoltzTraP2 26.3.1", "known_error": "In our only tests with gaps over 1 eV in r²SCAN, on three oxides and TiCoSb, whose gaps reach 2.2 eV, it fell short of all 14 measured coefficients, typically by a third."}, "notes": ["BoltzTraP2 interpolated the bands from 36 k-points that symmetry leaves distinct, and misses further points near the edges by about 4 meV.", "Each mass is that of one parabolic band with as many electrons and the same conductivity or Seebeck coefficient.", "While one sign of carrier conducts, the coefficient depends on how the relaxation time changes with energy, and not on its length. The second set of values has scattering in proportion to the density of states, which in doped crystals missed measurements by more, nearly always falling short, and sometimes had the wrong sign.", "Doping only moves the Fermi level in the static crystal's bands, which is crude at 10²¹ per cm³. Phonon drag and polarons are left out, and whether the crystal can be so doped or so heated isn't calculated.", "The remaining notes are on the crystal's structure and ground state.", "In a wide-gap oxide of Ti, V, Nb, Ta, Mo or W, the gap in r²SCAN is typically 0 to 15% below the measured edge of absorption, by our tests."], "caution": "Some of these results are doubtful; see the notes after them.", "structure": {"origin_choice": 2, "cell": {"a": 10.428}, "sites": [["La", "16c", 0, 0, 0], ["Ti", "16d", 0.5, 0.5, 0.5], ["O", "8a", 0.125, 0.125, 0.125], ["O", "48f", 0.428, 0.125, 0.125]], "relaxed_in": "r²SCAN", "starting_structure": "a calculated one from the Open Quantum Materials Database"}, "values": {"net_doping_per_cm3": [1e+18, 1e+19, 1e+20, 1e+21], "seebeck_coefficient_microvolt_per_K": {"300 K": [-569, -372, -193, -103], "600 K": [-732, -534, -342, -184], "900 K": [-818, -620, -423, -238]}, "seebeck_coefficient_with_scattering_by_density_of_states_microvolt_per_K": {"300 K": [-491, -295, -113, 14], "600 K": [-614, -416, -222, -53], "900 K": [-698, -500, -303, -118]}, "conductivity_over_relaxation_time_1e18_per_ohm_m_s": {"300 K": [0.022, 0.22, 2.0, 13], "600 K": [0.012, 0.12, 1.2, 9.1], "900 K": [0.0075, 0.075, 0.74, 6.6]}, "fermi_level_above_the_conduction_band_bottom_eV": {"300 K": [-0.11, -0.04, 0.02, 0.13], "600 K": [-0.3, -0.18, -0.06, 0.08], "900 K": [-0.54, -0.36, -0.18, 0.01]}, "conductivity_mass_in_electron_masses": {"300 K": [1.3, 1.3, 1.4, 2.2], "600 K": [2.3, 2.3, 2.4, 3.1], "900 K": [3.7, 3.7, 3.8, 4.3]}, "seebeck_mass_in_electron_masses": {"300 K": [1.8, 1.8, 1.9, 3.7], "600 K": [3.2, 3.2, 3.3, 4.2], "900 K": [4.1, 4.1, 4.2, 4.4]}, "highest_power_factor_over_relaxation_time_1e10_W_per_m_K2_s": {"300 K": 13, "600 K": 31, "900 K": 37}, "doping_at_that_power_factor_per_cm3": {"300 K": 1e+21, "600 K": 1e+21, "900 K": 1e+21}, "seebeck_coefficient_at_that_power_factor_microvolt_per_K": {"300 K": -103, "600 K": -184, "900 K": -238}, "gap_of_these_bands_eV": 3.26}, "ground_state": {"method": "r²SCAN", "program": "dft", "energy_above_hull_meV_per_atom": 62, "magnetic_order": "none"}, "notes_on_the_results": {"notes": ["The bands have a gap of 3.26 eV, against a gap of 3.27 eV without spin–orbit coupling. r²SCAN puts empty f bands too low and filled ones too high, so these results would be unreliable if the narrow f bands of La lay near a band edge, which this calculation doesn't tell.", "Within 0.3 eV of their bottom, the conduction bands have minima at Γ (one valley, shared by 2 bands), at Γ (one valley, 0.15 eV higher), at Γ (one valley, shared by 2 bands, 0.18 eV higher), at W (6 valleys, 0.25 eV higher) and further off at other points. Valleys with a barrier of under 15 meV between them count as one.", "The highest power factor is sought among the dopings of 10¹⁷ to 10²¹ per cm³ that give the coefficient the carriers' own sign, and leave the Fermi level within 0.5 eV of the gap. At 300, 600 and 900 K it is still rising at one of those limits.", "The remaining notes are on the crystal's structure and ground state.", "The crystal lies 62 meV per atom above another structure of this formula, a measured one (COD 1001022) in space group P2_1."]}, "run_times": {"this_property": ["r²SCAN+SOC single point with band energies, 3 runs (22 atoms, 3×3×3 k-mesh): from 12 s (bands at 7 k-points) to 48 s (bands at 47 k-points) on 16 vCPUs (Intel Xeon), summing to 81 s.", "BoltzTraP2, band interpolation and Boltzmann transport (22 atoms, 26 bands, 36 irreducible k-points): 4 s on 4 vCPUs (AMD EPYC).", "BoltzTraP2, band interpolation and search for valleys (22 atoms, 26 bands, 36 irreducible k-points): 2 s on 4 vCPUs (AMD EPYC).", "Together these used 22 vCPU-minutes."]}}